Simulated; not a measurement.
{"formula": "ZnNiHfO4", "space_group": "Imma", "property": "Bader charges", "method": {"name": "r²SCAN+U (U = 2.4 eV on Ni), with Bader's analysis of the density", "program": "our DFT code", "known_error": "In our tests on over 100 crystals, our DFT code's and VASP's mean charges of an element differed by 0.01 e in the median, and by about 0.3 e at most, in perchlorates, where our DFT code's match a calculation with all the electrons."}, "notes": ["A Bader charge is not an oxidation state: in a salt it's usually smaller, and in an alloy it also counts how the atoms share the space.", "Our own script averages the atoms' charges, and gives any maximum of the density on a bond between two like atoms of a non-metal or metalloid to those atoms.", "The values leave out spin–orbit coupling.", "The remaining notes are on the crystal's structure and ground state.", "In our tests on oxides of divalent Mn or Ni, the gap in r²SCAN with a U was mostly too narrow, by up to 1.8 eV.", "r²SCAN+U can choose the wrong magnetic order, or give one to a crystal that really has none."], "structure": {"cell": {"a": 5.993, "b": 6.284, "c": 8.55}, "sites": [["Zn", "4e", 0, 0.25, 0.6359], ["Ni", "4c", 0.25, 0.25, 0.25], ["Hf", "4a", 0, 0, 0], ["O", "8h", 0, 0.0179, 0.2414], ["O", "8i", 0.2306, 0.25, 0.0014]], "relaxed_in": "r²SCAN+U (U = 2.4 eV on Ni)", "starting_structure": "a calculated one from the Alexandria database"}, "values": {"mean_charges_e": {"Zn": 1.34, "Ni": 1.3, "Hf": 2.68, "O": -1.33}, "mean_basin_volumes_Å3": {"Zn": 11.0, "Ni": 8.9, "Hf": 9.7, "O": 12.7}}, "ground_state": {"method": "r²SCAN+U", "program": "our DFT code", "energy_above_hull_meV_per_atom": 65, "magnetic_order": "antiferromagnetic"}, "run_times": {"this_property": ["Our DFT code, r²SCAN+U single point with Bader charges (28 atoms, 144 k-points, spin-polarised): 86 s on 16 vCPUs (AMD EPYC)."]}}